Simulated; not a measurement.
{"subject": "Diffusion of Se along the Σ5 (310)[001] symmetric tilt boundary of Mo (bcc)", "series": ["Solutes and the host's own atoms diffusing along the Σ5 (310)[001] symmetric tilt boundary of Mo (bcc), in which the moving element changes", "Diffusion of Se along grain boundaries of Mo (bcc), in which the boundary changes", "Diffusion of Se along the Σ5 (310)[001] symmetric tilt boundary of metals, in which the host changes"], "method": "Plane-wave PAW r²SCAN, at a cutoff of 450 eV, with no spin–orbit coupling, zero-point energy, tunnelling or entropy. The periodic cell has 130 sites and one defect, 9.3 Å from its images. Its size is fixed, as are the atoms at its second boundary, 13.2 Å away. The perfect crystal's cell has 128 sites, and meshes that are about as dense. A learned potential proposed the defect's forms and the hops between them, some of several atoms at once, within about 4.5 Å of the boundary. An optimiser of ours then relaxed on r²SCAN's forces the forms that might be lowest, and the forms and saddles of the lowest routes, aiming at 0.03 eV/Å, on 5 k-points and with a Gaussian smearing of 0.25 eV. Those runs had no spin. It passed by those of the host's hops that the potential, corrected by the case's DFT results, put about 0.3 eV or more under their route's top. Hops in which atoms pass from site to site in a ring round the cell were left out. Each relaxed hop was traced from end to end, in steps that move no atom by more than about 1 Å, so a short one may have no points but its ends and its top. No frequencies were calculated. Each energy is a single point on 26 k-points, with a search for lower electronic states, extrapolated from a smearing of 0.15 eV. There the program solves a few k-points and interpolates to the rest, and the search's trials take a coarser mesh. The other methods are such single points on r²SCAN's deciding structures, on 26 k-points, scaled to their own volume of Mo: PBEsol (300 eV, lengths × 0.9932) and RPBE (300 eV, lengths × 1.008). Lengths, charges and moments are r²SCAN's. A route is a chain of hops that carries Se on without end, at least partly along the named direction, and its migration barrier is its highest point over that defect's lowest form. A guest and its vacancy or extra atom travel together, within about half the cell's width, so routes on which they part are left out. Each activation energy counts from the lowest state in its own cell, so where the boundary binds the mover it can have a higher one than the crystal and still carry more. An activation energy adds the cost of forming that defect from the lowest state of Se in the same cell, with the host's atoms taken from or given to the perfect crystal.", "known_errors": "In random cases without a gap, a second search, twice as hard and on another potential, changed the easiest direction's value by 0.03 eV on average (2% of the mean value), and by over 0.1 eV in 4 of 32, and the other direction's by 0.02 eV on average (1% of the mean value), and by over 0.1 eV in 3 of 32. In tests, mostly of metals' grain boundaries, a new search in a cell of about twice the area changed the easiest direction's value by 0.15 eV on average (8% of the mean value), and by over 0.1 eV in 7 of 12, and the other direction's by 0.13 eV on average (6% of the mean value), and by over 0.1 eV in 3 of 11. One ordered boundary or interface at 0 K isn't a real one, which is more disordered and has many routes.", "lab_check": "This sort missed its lab check, of activation energies in metals. Differences between guests in one metal were off by 0.41 eV, or 148% of their measured size. Differences between metals' self-diffusion were off by 0.50 eV, or 54% of their measured size. Most guests' measurements are of the triple product, which includes segregation, and were compared with the route's top over the guest in the perfect crystal. The median of three of our higher-energy boundaries stood for a polycrystal. Each was taken in its easiest direction, though a real polycrystal needs the harder ones too.", "clean_boundary": {"method": "r²SCAN", "crystal": "bcc", "sigma": 5, "disorientation_deg": 36.87, "energy_J_m2": 1.835, "excess_volume_A": 0.24, "work_of_separation_J_m2": 4.91, "roomiest_hole_radius_A": 2.19, "roomiest_hole_radius_in_the_bulk_A": 1.76, "repeat_in_coincidence_cells": 1, "found_by": "A search of 1,734 trials on interatomic potentials, ranked by the learned PET-MAD, varied the grains' slide, the boundary's number of atoms and its repeat, at the crystal's composition. r²SCAN relaxed the lowest candidates, and this is the lowest of those that ended soundly, or the simplest that ties with it."}, "in_the_perfect_crystal": [{"defect": "Se on a site", "searched": {"PET-MAD": {"starts": 5, "forms": 1}, "r²SCAN": {"forms": 1}}, "forms": [{"form": "A", "Se": {"neighbours_A": {"Mo": [2.74, 2.74, 2.74, 2.74, 2.74, 2.74, 2.74, 2.75, 3.17, 3.18, 3.18, 3.18, 3.18, 3.18]}, "next_atom_beyond_those_A": 4.45, "Voronoi_volume_A3": 15.9, "from_the_nearest_Mo_site_A": 0.0, "Bader_charge_e": -0.89}, "over_the_lowest_form_eV": {"r²SCAN": 0.0}}], "lowest_form_over_the_lowest_state_of_Se_here_eV": {"r²SCAN": 0.0, "PBEsol": 0.0, "RPBE": 0.0}}, {"defect": "Se in place of Mo, with one Mo vacancy", "searched": {"PET-MAD": {"starts": 25, "forms": 5, "paths": 14}, "r²SCAN": {"forms": 2, "paths": 2, "further_tops_looked_at": 1}}, "forms": [{"form": "A", "Se": {"neighbours_A": {"Mo": [2.6, 2.61, 2.61, 2.86, 2.86, 2.86, 2.98, 2.98, 2.99]}, "next_atom_beyond_those_A": 3.33, "Voronoi_volume_A3": 18.6, "from_the_nearest_Mo_site_A": 0.59, "Bader_charge_e": -0.83}, "emptiest_Mo_site_before_it_was_emptied": {"neighbours_A": {"Mo": [2.73, 2.73, 2.73, 2.73, 2.73, 2.73, 2.73, 2.73, 3.15, 3.15, 3.15, 3.15, 3.15, 3.15]}, "next_atom_beyond_those_A": 4.46, "Voronoi_volume_A3": 15.6}, "nearest_atom_to_that_site_now_A": 2.14, "Se_to_that_A": 2.14, "over_the_lowest_form_eV": {"r²SCAN": 0.0}}, {"form": "B", "Se": {"neighbours_A": {"Mo": [2.67, 2.67, 2.67, 2.67, 2.82, 2.82, 2.83, 2.83, 3.16, 3.17, 3.17, 3.17, 3.35]}, "next_atom_beyond_those_A": 4.32, "Voronoi_volume_A3": 16.4, "from_the_nearest_Mo_site_A": 0.16, "Bader_charge_e": -0.93}, "emptiest_Mo_site_before_it_was_emptied": {"neighbours_A": {"Mo": [2.73, 2.73, 2.73, 2.73, 2.73, 2.73, 2.73, 2.73, 3.15, 3.15, 3.15, 3.15, 3.15, 3.15]}, "next_atom_beyond_those_A": 4.46, "Voronoi_volume_A3": 15.6}, "nearest_atom_to_that_site_now_A": 2.7, "Se_to_that_A": 2.99, "over_the_lowest_form_eV": {"r²SCAN": 0.43}}], "lowest_form_over_the_lowest_state_of_Se_here_eV": {"r²SCAN": 2.27, "PBEsol": 2.34, "RPBE": 2.07}, "main_hops": [{"hop": 1, "between_forms": ["B", "B"], "atoms_that_move_A": [["Se", 2.83]], "Se_at_the_top": {"neighbours_A": {"Mo": [2.36, 2.36, 2.37, 2.37]}, "next_atom_beyond_those_A": 3.54, "Voronoi_volume_A3": 19.5, "Bader_charge_e": -0.71}, "top_over_its_two_ends_eV": {"r²SCAN": [1.26, 1.26]}, "top_over_the_lowest_form_eV": {"r²SCAN": 1.69}}, {"hop": 2, "between_forms": ["A", "B"], "atoms_that_move_A": [["Mo", 2.75]], "Mo_at_the_top": {"neighbours_A": {"Se": [2.63], "Mo": [2.66, 2.67, 2.67, 2.69, 2.69]}, "next_atom_beyond_those_A": 3.32, "Voronoi_volume_A3": 19.3, "Bader_charge_e": 0.2}, "top_over_its_two_ends_eV": {"r²SCAN": [1.78, 1.35]}, "top_over_the_lowest_form_eV": {"r²SCAN": 1.78}}], "lowest_route_in_any_direction": {"hops_in_a_repeat": 5, "repeat_A": 3.15, "highest_hop": 2, "migration_barrier_eV": {"r²SCAN": 1.78, "PBEsol": 1.61, "RPBE": 1.6}}}, {"defect": "Se as an interstitial, or on a site beside an interstitial Mo atom", "searched": {"PET-MAD": {"starts": 65, "forms": 6, "paths": 187}, "r²SCAN": {"forms": 3, "paths": 2, "further_tops_looked_at": 6}}, "forms": [{"form": "A", "Se": {"neighbours_A": {"Mo": [2.24, 2.3, 2.3, 2.54, 2.55]}, "next_atom_beyond_those_A": 2.97, "Voronoi_volume_A3": 13.7, "from_the_nearest_Mo_site_A": 1.2, "Bader_charge_e": -0.92}, "host_atoms_well_off_their_sites": 1, "over_the_lowest_form_eV": {"r²SCAN": 0.0}}, {"form": "B", "Se": {"neighbours_A": {"Mo": [2.25, 2.27, 2.29, 2.31]}, "next_atom_beyond_those_A": 2.71, "Voronoi_volume_A3": 13.3, "from_the_nearest_Mo_site_A": 1.61, "Bader_charge_e": -0.91}, "over_the_lowest_form_eV": {"r²SCAN": 0.04}}, {"form": "C", "Se": {"neighbours_A": {"Mo": [2.24, 2.24, 2.39, 2.39, 2.39, 2.39]}, "next_atom_beyond_those_A": 3.56, "Voronoi_volume_A3": 12.7, "from_the_nearest_Mo_site_A": 1.58, "Bader_charge_e": -0.98}, "over_the_lowest_form_eV": {"r²SCAN": 0.09}}], "lowest_form_over_the_lowest_state_of_Se_here_eV": {"r²SCAN": 5.29, "PBEsol": 5.38, "RPBE": 4.95}, "main_hops": [{"hop": 1, "between_forms": ["A", "A"], "atoms_that_move_A": [["Se", 1.06]], "Se_at_the_top": {"neighbours_A": {"Mo": [2.24, 2.28, 2.29, 2.37]}, "next_atom_beyond_those_A": 2.65, "Voronoi_volume_A3": 13.5, "Bader_charge_e": -0.91}, "top_over_its_two_ends_eV": {"r²SCAN": [0.05, 0.05]}, "top_over_the_lowest_form_eV": {"r²SCAN": 0.05}}], "lowest_route_in_any_direction": {"hops_in_a_repeat": 6, "repeat_A": 3.15, "highest_hop": 1, "migration_barrier_eV": {"r²SCAN": 0.05, "PBEsol": 0.09, "RPBE": 0.07}}}], "at_the_boundary": [{"defect": "Se on a site", "searched": {"PET-MAD": {"starts": 21, "forms": 5}, "r²SCAN": {"forms": 1}}, "forms": [{"form": "A", "Se": {"height_A": 0.2, "neighbours_A": {"Mo": [2.57, 2.61, 2.62, 2.64, 2.69, 2.81, 2.95, 3.03, 3.19]}, "next_atom_beyond_those_A": 3.24, "Voronoi_volume_A3": 17.2, "from_the_nearest_Mo_site_A": 0.5, "Bader_charge_e": -0.89}, "over_the_lowest_form_eV": {"r²SCAN": 0.0}}], "lowest_form_over_the_lowest_state_of_Se_here_eV": {"r²SCAN": 0.0, "PBEsol": 0.0, "RPBE": 0.0}}, {"defect": "Se in place of Mo, with one Mo vacancy", "not_calculated": "The learned potential put this defect's forms, and any routes that it found, over 1 eV above another's."}, {"defect": "Se as an interstitial, or on a site beside an interstitial Mo atom", "searched": {"PET-MAD": {"starts": 156, "forms": 38, "paths": 239}, "r²SCAN": {"forms": 4, "paths": 3, "further_tops_looked_at": 4}}, "forms": [{"form": "A", "Se": {"height_A": 0.0, "neighbours_A": {"Mo": [2.42, 2.42, 2.46, 2.46, 2.51, 2.51, 2.62, 2.62]}, "next_atom_beyond_those_A": 3.33, "Voronoi_volume_A3": 13.1, "from_the_nearest_Mo_site_A": 2.07, "Bader_charge_e": -1.1}, "over_the_lowest_form_eV": {"r²SCAN": 0.0}}, {"form": "B", "Se": {"height_A": 0.99, "neighbours_A": {"Mo": [2.43, 2.47, 2.48, 2.48, 2.53, 2.62, 2.66]}, "next_atom_beyond_those_A": 3.22, "Voronoi_volume_A3": 14.7, "from_the_nearest_Mo_site_A": 1.41, "Bader_charge_e": -1.01}, "host_atoms_well_off_their_sites": 1, "over_the_lowest_form_eV": {"r²SCAN": 0.23}}], "lowest_form_over_the_lowest_state_of_Se_here_eV": {"r²SCAN": 0.69, "PBEsol": 0.66, "RPBE": 0.65}, "main_hops": [{"hop": 1, "between_forms": ["A", "B"], "atoms_that_move_A": [["Se", 2.74], ["Mo", 1.29]], "Se_at_the_top": {"height_A": 0.85, "neighbours_A": {"Mo": [2.42, 2.45, 2.46, 2.48, 2.56, 2.6]}, "next_atom_beyond_those_A": 3.06, "Voronoi_volume_A3": 15.4, "Bader_charge_e": -0.93}, "top_over_its_two_ends_eV": {"r²SCAN": [0.97, 0.74]}, "top_over_the_lowest_form_eV": {"r²SCAN": 0.97}}], "lowest_route_along_[001]": {"hops_in_a_repeat": 4, "repeat_A": {"[001]": 1.58, "[1-30]": 4.98}, "highest_hop": 1, "migration_barrier_eV": {"r²SCAN": 0.97, "PBEsol": 0.81, "RPBE": 0.8}}, "lowest_route_along_[1-30]": {"hops_in_a_repeat": 4, "repeat_A": {"[001]": 1.58, "[1-30]": 4.98}, "highest_hop": 1, "migration_barrier_eV": {"r²SCAN": 0.97, "PBEsol": 0.81, "RPBE": 0.8}}}], "result": {"in the perfect crystal": {"carried_in_r²SCAN_by": "Se in place of Mo, with one Mo vacancy", "activation_energy_eV": {"r²SCAN": 4.05, "PBEsol": 3.95, "RPBE": 3.67}}, "along [001]": {"carried_in_r²SCAN_by": "Se as an interstitial, or on a site beside an interstitial Mo atom", "activation_energy_eV": {"r²SCAN": 1.66, "PBEsol": 1.46, "RPBE": 1.45}}, "along [1-30]": {"carried_in_r²SCAN_by": "Se as an interstitial, or on a site beside an interstitial Mo atom", "activation_energy_eV": {"r²SCAN": 1.66, "PBEsol": 1.46, "RPBE": 1.45}}, "segregation_energy_eV_negative_if_bound": {"r²SCAN": -1.29, "PBEsol": -1.07, "RPBE": -1.13}, "easiest_top_over_the_lowest_state_in_the_perfect_crystal_eV": {"r²SCAN": 0.37, "PBEsol": 0.39, "RPBE": 0.33}, "easiest_direction_less_the_perfect_crystal_eV": {"r²SCAN": -2.39, "PBEsol": -2.48, "RPBE": -2.21}, "agreement": "The methods agree on the sign. In r²SCAN, PBEsol and RPBE the activation energy is lower along the boundary. They span 0.27 eV, or 11% of the largest.", "with_the_segregation_energy_counted": {"about": "That difference plus the segregation energy is the change in the activation energy of the flux of Se, while it's dilute and in equilibrium with the perfect crystal. A strongly bound one soon fills its sites, and then gains less.", "easiest_direction_less_the_perfect_crystal_eV": {"r²SCAN": -3.68, "PBEsol": -3.55, "RPBE": -3.34}, "agreement": "The methods agree on the sign. In r²SCAN, PBEsol and RPBE that flux has a lower activation energy along the boundary. They span 0.34 eV, or 9% of the largest."}, "log10_rates": {"about": "The common logarithm of (kT/h) exp(−E/kT), per second, with that activation energy as E. The prefactor is assumed, and entropies and correlation are left out, so it may be off by a few powers of ten.", "at_100_C": {"easiest direction": {"r²SCAN": -9.5, "PBEsol": -6.8, "RPBE": -6.7, "spread": 2.8}, "perfect crystal": {"r²SCAN": -41.8, "PBEsol": -40.5, "RPBE": -36.7, "spread": 5.1}}, "at_400_C": {"easiest direction": {"r²SCAN": 0.7, "PBEsol": 2.2, "RPBE": 2.3, "spread": 1.6}, "perfect crystal": {"r²SCAN": -17.2, "PBEsol": -16.4, "RPBE": -14.3, "spread": 2.9}}}}, "structures": {"of": "Se as an interstitial, or on a site beside an interstitial Mo atom, at the boundary, relaxed in r²SCAN", "cell_A": [[7.8769, 4.9818, 0.0], [-7.8769, 4.9818, 0.0], [0.0, 0.0, 26.3914]], "boundary_at_z_A": 13.2, "symbols": "Mo Mo Mo Mo Mo Mo Mo Mo Mo Mo Mo Mo Mo Mo Mo Mo Mo Mo Mo Mo Mo Mo Mo Mo Mo Mo Mo Mo Mo Mo Mo Mo Mo Mo Mo Mo Mo Mo Mo Mo Mo Mo Mo Mo Mo Mo Mo Mo Mo Mo Mo Mo Mo Mo Mo Mo Mo Mo Mo Mo Mo Mo Mo Mo Mo Mo Mo Mo Mo Mo Mo Mo Mo Mo Mo Mo Mo Mo Mo Mo Mo Mo Mo Mo Mo Mo Mo Mo Mo Mo Mo Mo Mo Mo Mo Mo Mo Mo Mo Mo Mo Mo Mo Mo Mo Mo Mo Mo Mo Mo Mo Mo Mo Mo Mo Mo Mo Mo Mo Mo Mo Mo Mo Mo Mo Mo Mo Mo Mo Mo Se", "lowest_form_A": [[-3.15, 9.43, 0.0], [-3.57, 6.48, 1.19], [-2.73, 6.48, 25.2], [0.0, 9.43, 0.0], [-0.42, 6.48, 1.19], [0.42, 6.48, 25.2], [1.58, 4.44, 0.0], [1.15, 1.5, 1.19], [2.0, 1.5, 25.2], [3.15, 9.43, 0.0], [2.73, 6.48, 1.19], [3.57, 6.48, 25.2], [6.3, 9.43, 0.0], [5.88, 6.48, 1.19], [6.72, 6.48, 25.2], [-1.88, 8.48, 2.1], [-1.9, 5.47, 3.09], [-3.46, 7.48, 4.09], [-1.87, 9.46, 5.07], [-1.87, 6.48, 6.06], [-3.43, 8.48, 7.05], [-3.43, 5.48, 8.05], [-1.84, 7.46, 9.03], [-0.28, 9.46, 10.04], [-3.39, 6.44, 11.02], [-1.93, 8.44, 11.97], [-1.57, 5.55, 13.19], [-1.25, 8.42, 14.43], [-2.9, 6.47, 15.34], [-2.87, 9.47, 16.34], [-1.3, 7.47, 17.36], [-2.88, 5.49, 18.35], [-2.86, 8.48, 19.33], [-1.28, 6.48, 20.34], [-1.27, 9.46, 21.32], [-2.84, 7.48, 22.3], [-4.4, 5.47, 23.3], [-1.27, 8.48, 24.3], [1.27, 8.48, 2.09], [1.25, 5.47, 3.09], [-0.3, 7.48, 4.09], [1.28, 9.46, 5.07], [1.28, 6.48, 6.06], [-0.29, 8.47, 7.06], [-0.28, 5.48, 8.06], [1.3, 7.47, 9.03], [2.89, 9.47, 10.05], [-0.27, 6.47, 11.06], [1.22, 8.44, 11.97], [1.58, 5.57, 13.2], [1.93, 8.43, 14.42], [0.28, 6.49, 15.36], [0.27, 9.47, 16.34], [1.85, 7.47, 17.36], [0.28, 5.49, 18.35], [0.29, 8.48, 19.33], [1.87, 6.48, 20.33], [1.88, 9.46, 21.33], [0.31, 7.48, 22.3], [-1.25, 5.47, 23.3], [1.88, 8.48, 24.3], [2.84, 3.5, 2.1], [2.83, 0.49, 3.09], [1.27, 2.5, 4.09], [2.85, 4.49, 5.07], [2.86, 1.49, 6.05], [1.29, 3.49, 7.06], [1.3, 0.49, 8.03], [2.89, 2.49, 9.0], [4.49, 4.53, 9.99], [1.32, 1.43, 10.88], [2.98, 3.63, 11.8], [3.3, 0.42, 13.23], [3.49, 3.54, 14.42], [1.83, 1.43, 15.51], [1.86, 4.51, 16.38], [3.43, 2.49, 17.36], [1.86, 0.5, 18.37], [1.86, 3.49, 19.33], [3.44, 1.5, 20.33], [3.45, 4.49, 21.32], [1.88, 2.5, 22.3], [0.32, 0.49, 23.3], [3.46, 3.5, 24.3], [4.42, 8.48, 2.1], [4.4, 5.47, 3.09], [2.84, 7.48, 4.09], [4.43, 9.46, 5.07], [4.43, 6.48, 6.06], [2.86, 8.48, 7.07], [2.87, 5.49, 8.04], [4.46, 7.47, 9.03], [6.03, 9.47, 10.05], [2.88, 6.49, 11.03], [4.4, 8.42, 11.96], [4.72, 5.55, 13.19], [5.08, 8.45, 14.42], [3.42, 6.47, 15.34], [3.43, 9.46, 16.36], [5.0, 7.46, 17.36], [3.44, 5.49, 18.34], [3.44, 8.47, 19.33], [5.02, 6.48, 20.33], [5.03, 9.47, 21.32], [3.46, 7.48, 22.3], [1.9, 5.47, 23.3], [5.03, 8.48, 24.3], [7.57, 8.48, 2.1], [7.56, 5.47, 3.09], [6.0, 7.48, 4.09], [7.58, 9.47, 5.07], [7.58, 6.48, 6.06], [6.01, 8.48, 7.06], [6.03, 5.49, 8.05], [7.6, 7.47, 9.03], [9.17, 9.49, 10.01], [6.06, 6.47, 11.05], [7.54, 8.52, 11.98], [7.73, 5.4, 13.16], [8.05, 8.62, 14.59], [6.55, 6.45, 15.37], [6.54, 9.51, 16.4], [8.14, 7.47, 17.39], [6.58, 5.49, 18.35], [6.58, 8.48, 19.34], [8.17, 6.48, 20.34], [8.18, 9.47, 21.32], [6.61, 7.48, 22.3], [5.05, 5.47, 23.3], [8.18, 8.48, 24.3], [1.58, 2.24, 13.2]], "top_of_the_easiest_route_A": [[-3.15, 9.43, 0.0], [-3.57, 6.48, 1.19], [-2.73, 6.48, 25.2], [0.0, 9.43, 0.0], [-0.42, 6.48, 1.19], [0.42, 6.48, 25.2], [1.58, 4.44, 0.0], [1.15, 1.5, 1.19], [2.0, 1.5, 25.2], [3.15, 9.43, 0.0], [2.73, 6.48, 1.19], [3.57, 6.48, 25.2], [6.3, 9.43, 0.0], [5.88, 6.48, 1.19], [6.72, 6.48, 25.2], [-1.88, 8.46, 2.09], [-1.89, 5.44, 3.09], [-3.45, 7.43, 4.08], [-1.86, 9.41, 5.06], [-1.86, 6.4, 6.06], [-3.42, 8.38, 7.02], [-3.41, 5.38, 8.07], [-1.8, 7.34, 9.03], [-0.22, 9.37, 9.99], [-3.32, 6.28, 11.04], [-1.73, 8.42, 11.93], [-1.58, 5.75, 13.27], [-1.27, 8.58, 14.41], [-2.94, 6.61, 15.35], [-2.91, 9.58, 16.35], [-1.33, 7.58, 17.36], [-2.9, 5.59, 18.35], [-2.88, 8.56, 19.33], [-1.3, 6.54, 20.33], [-1.29, 9.52, 21.32], [-2.86, 7.53, 22.3], [-4.41, 5.5, 23.3], [-1.28, 8.5, 24.3], [1.27, 8.46, 2.09], [1.26, 5.44, 3.09], [-0.3, 7.44, 4.09], [1.29, 9.41, 5.07], [1.29, 6.41, 6.06], [-0.27, 8.39, 7.05], [-0.27, 5.38, 8.06], [1.31, 7.38, 9.04], [2.86, 9.39, 10.05], [-0.22, 6.29, 11.04], [1.18, 8.36, 12.01], [1.8, 5.93, 13.34], [1.87, 8.62, 14.46], [0.25, 6.62, 15.36], [0.23, 9.6, 16.37], [1.83, 7.58, 17.37], [0.26, 5.58, 18.35], [0.27, 8.55, 19.34], [1.85, 6.54, 20.34], [1.86, 9.52, 21.32], [0.3, 7.52, 22.3], [-1.26, 5.5, 23.3], [1.87, 8.5, 24.3], [2.84, 3.48, 2.09], [2.83, 0.46, 3.09], [1.27, 2.45, 4.09], [2.86, 4.42, 5.06], [2.87, 1.42, 6.07], [1.3, 3.41, 7.06], [1.32, 0.42, 8.06], [2.92, 2.39, 9.04], [4.52, 4.37, 9.86], [1.38, 1.42, 11.03], [3.53, 3.51, 11.96], [3.15, 0.67, 13.23], [3.33, 3.58, 14.49], [1.78, 1.6, 15.38], [1.83, 4.62, 16.4], [3.4, 2.59, 17.38], [1.83, 0.59, 18.34], [1.85, 3.57, 19.34], [3.43, 1.56, 20.34], [3.44, 4.54, 21.32], [1.87, 2.54, 22.3], [0.31, 0.52, 23.3], [3.45, 3.52, 24.3], [4.42, 8.46, 2.1], [4.41, 5.44, 3.08], [2.85, 7.44, 4.09], [4.44, 9.41, 5.08], [4.44, 6.42, 6.05], [2.87, 8.4, 7.07], [2.88, 5.4, 8.0], [4.44, 7.39, 9.03], [6.03, 9.32, 10.1], [2.92, 6.32, 10.95], [4.05, 8.31, 12.14], [4.86, 5.68, 13.31], [4.98, 8.65, 14.5], [3.41, 6.61, 15.36], [3.39, 9.6, 16.39], [4.98, 7.57, 17.38], [3.42, 5.58, 18.34], [3.42, 8.55, 19.34], [5.0, 6.54, 20.34], [5.01, 9.52, 21.32], [3.45, 7.52, 22.3], [1.89, 5.5, 23.3], [5.02, 8.5, 24.3], [7.57, 8.46, 2.1], [7.56, 5.44, 3.09], [6.0, 7.44, 4.1], [7.59, 9.41, 5.07], [7.6, 6.41, 6.07], [6.03, 8.4, 7.07], [6.06, 5.39, 8.0], [7.6, 7.38, 9.07], [9.22, 9.36, 9.97], [5.97, 6.26, 10.94], [6.69, 7.91, 12.54], [7.96, 5.58, 13.3], [8.1, 8.65, 14.62], [6.52, 6.58, 15.36], [6.52, 9.61, 16.4], [8.12, 7.56, 17.39], [6.56, 5.57, 18.34], [6.57, 8.55, 19.34], [8.15, 6.54, 20.34], [8.16, 9.52, 21.33], [6.6, 7.52, 22.3], [5.04, 5.5, 23.3], [8.17, 8.5, 24.3], [1.14, 3.66, 12.34]]}, "run_times": ["search for forms and paths on the learned potential PET-MAD, 20 runs (127 to 131 atoms): 1 to 3,673 s each on 8 vCPUs (AMD EPYC 9755).", "search for forms and paths on the learned potential PET-MAD, 2 runs (129 to 131 atoms): 1,435 to 1,470 s each on 16 vCPUs (AMD EPYC 9755, Intel Xeon 6975P-C).", "force constants on the learned potential PET-MAD, from which DFT's optimiser starts, 6 runs (130 to 131 atoms): 32 to 103 s each on 8 vCPUs (AMD EPYC 9755).", "r²SCAN relaxations of forms, paths and saddles in the DFT code, 7 runs (130 to 131 atoms): 12 to 74 s each on one H100.", "r²SCAN single point, with a search for lower electronic states, in the DFT code, 13 runs (127 to 131 atoms): 33 to 59 s each on one H100.", "PBEsol stresses of the perfect crystal, for its lattice, in the DFT code (1 atoms): 5 s on 16 vCPUs (AMD EPYC).", "PBEsol single point, with a search for lower electronic states, in the DFT code, 9 runs (127 to 131 atoms): 23 to 38 s each on one H100.", "RPBE stresses of the perfect crystal, for its lattice, in the DFT code (1 atoms): 4 s on 16 vCPUs (AMD EPYC).", "RPBE single point, with a search for lower electronic states, in the DFT code, 9 runs (127 to 131 atoms): 14 to 31 s each on one H100.", "r²SCAN single point, with a search for lower electronic states, in the DFT code, 2 runs (128 to 130 atoms): 265 to 606 s each on 16 vCPUs (AMD EPYC).", "PBEsol single point, with a search for lower electronic states, in the DFT code, 2 runs (128 to 130 atoms): 143 to 260 s each on 16 vCPUs (AMD EPYC).", "RPBE single point, with a search for lower electronic states, in the DFT code, 2 runs (128 to 130 atoms): 108 to 254 s each on 16 vCPUs (AMD EPYC).", "r²SCAN relaxations of forms, paths and saddles in the DFT code, 13 runs (127 to 129 atoms): 393 to 6,369 s each on 8 vCPUs (AMD EPYC 9755)."]}